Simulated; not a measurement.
{"formula": "WMo2Te4Se2", "space_group": "P-6m2", "property": "band gap under pressure", "method": {"name": "r²SCAN+rVV10, from cells of slightly less and more volume with the shape and atoms relaxed, at 0 K", "program": "dft", "known_error": "In our tests of r²SCAN on nine mostly stiff crystals without moments, the gap's dE/d ln V was on average 1.0 eV from the measured one and its dE/dP 7 meV per GPa, though a soft crystal's error per GPa can be many times that."}, "notes": ["Its molecules, chains or layers are only weakly bound to one another, so the modulus, and any slope per GPa, is rough.", "The slopes leave out spin–orbit coupling, which can change them.", "The remaining notes are on the crystal's structure and ground state.", "Without spin–orbit coupling, a narrow gap in r²SCAN+rVV10 of a compound of Sb, Te, Hg or Tl can be too wide as well as too narrow.", "With spin–orbit coupling a gap in r²SCAN+rVV10 is usually too narrow, so it needn't be nearer the real one than the gap without."], "caution": "Some of these results are doubtful; see the notes after them.", "structure": {"cell": {"a": 3.451, "c": 21.523}, "sites": [["W", "1a", 0, 0, 0], ["Mo", "2h", "1/3", "2/3", 0.3167], ["Te", "2g", 0, 0, 0.2317], ["Te", "2g", 0, 0, 0.4017], ["Se", "2h", "1/3", "2/3", 0.0751]], "relaxed_in": "r²SCAN+rVV10", "starting_structure": "a calculated one from the Alexandria database"}, "values": {"gap_slope_with_pressure_meV_per_GPa": null, "gap_slope_with_log_volume_eV": null, "least_direct_gap_slope_with_log_volume_eV": -1.2, "hydrostatic_bulk_modulus_GPa": 31.6}, "ground_state": {"method": "r²SCAN+rVV10", "program": "dft", "energy_above_hull_meV_per_atom": 42, "band_gap_eV": 0.62, "band_gap_with_spin_orbit_eV": 0.49, "magnetic_order": "none"}, "notes_on_the_results": {"notes": ["With 2% less and more volume (steps of 0.02 in ln V), and the shape and atoms relaxed, the pressure changes by +0.72 and −0.55 GPa, which is a bulk modulus of 31.6 GPa. Each 1% of volume changes a by 0.14% and c by 0.72%.", "The r²SCAN+rVV10 gap changes by 0 meV when squeezed and by −25 meV when stretched. Those make no single slope, as the top of the valence bands moves to another k-point when squeezed. The squeezed side alone gives a dE/d ln V of 0.01 eV and the stretched side −1.23, and neither counts as a result.", "The least direct gap changes by +23 meV when squeezed and by −25 meV when stretched, so its dE/d ln V is −1.20 eV and its dE/dP is 37.9 meV per GPa.", "Its elastic constants didn't settle whether the structure is mechanically stable, and these results are for it with its symmetry kept."]}, "run_times": {"this_property": ["r²SCAN+rVV10 relaxation in a fixed cell, 7 runs (9 atoms, 242 k-points): from 8 s (1 step) to 25 s (6 steps) on 16 vCPUs (AMD EPYC), summing to 1.7 min.", "r²SCAN+rVV10 single point with band energies, 3 runs (9 atoms, 162 k-points, bands at 33 k-points): 30 to 32 s each on 4 vCPUs (AMD EPYC), summing to 93 s.", "Together these used 33 vCPU-minutes."]}}